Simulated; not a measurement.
{"series": "Knocking the modifier's own atom off bare Al(111), along the normal (18 in the cell, or 21.8 per nm²)", "what_changes": "the modifier, and with it the site", "about": "These values are gathered from the members' own records, and the series may have further members that aren't given here. A pair of members is compared in the methods that have both. The methods disagree on it if two put it in opposite orders, each by more than any stated margin, and it's otherwise too close to tell if one is within that margin. Signs are counted likewise. A percentage is null where the mean size is within the margin. Agreement between methods doesn't show that they're right.", "quantities": [{"quantity": "the least kick that takes it off, in eV", "methods_and_checks": ["Molecular dynamics in r²SCAN in VASP, on few k-points, with each threshold found to within 3%. Where surfaces are compared, each has one site, chosen for its few bonds to the host, and beside a foreign atom if any is. It needn't be the easiest site. A group's atoms all get the same velocity, and the threshold for a recoil of just one of them could be quite different. A sample was searched again in other functionals. Three thresholds in r²SCAN were checked against electron-beam damage. A threshold's largest part is the energy to free an atom, which was checked by 24 elements' cohesive energies, without zero-point or spin–orbit terms. In r²SCAN those are a mean of 0.36 eV (6%) off, and the differences between elements 0.51 eV (25%), of which 94% have the right sign. The three thresholds meet the marks that were set beforehand, but those differences miss theirs, of 20%, so a comparison between elemental solids is rough."], "members": [{"member": "added F: F from atom 77, with 2 bonds to Al", "note": "Its own record lists doubts.", "r²SCAN": 9.6}, {"member": "added O: O from atom 77, with 3 bonds to Al", "r²SCAN": 11.8}]}, {"quantity": "the frozen removal energy, in eV", "methods_and_checks": ["In VASP, on few k-points. The energy to take the kicked atoms far away with every atom frozen, theirs and the slab's, as single points on the r²SCAN structure. The slab and the free atoms are each neutral, and each the lowest that a few starting spins led to. The other methods start from r²SCAN's electronic states, and only rVV10 has long-range dispersion. Nothing relaxes, so it's more than a desorption energy. It can't be measured."], "members": [{"member": "added F: F from atom 77, with 2 bonds to Al", "note": "Its own record lists doubts.", "r²SCAN": 7.94, "r²SCAN+rVV10": 8.0, "PBEsol": 8.05, "RPBE": 7.31}, {"member": "added O: O from atom 77, with 3 bonds to Al", "r²SCAN": 9.56, "r²SCAN+rVV10": 9.63, "PBEsol": 9.68, "RPBE": 8.75}], "agreement": {"margin": 0.1, "all methods": {"on_each_member's_sign": {"agree": 2, "disagree": 0}, "on_each_pair's_order": {"agree": 1, "disagree": 0}}, "r²SCAN+rVV10 against r²SCAN": {"on_each_member's_sign": {"agree": 2, "disagree": 0}, "on_each_pair's_order": {"agree": 1, "disagree": 0}, "mean_difference": 0.065, "mean_absolute_difference_as_percent_of_the_mean_size": 0.7, "mean_absolute_difference_in_changes_between_members_as_percent_of_their_mean_size": 0.6}, "PBEsol against r²SCAN": {"on_each_member's_sign": {"agree": 2, "disagree": 0}, "on_each_pair's_order": {"agree": 1, "disagree": 0}, "mean_difference": 0.115, "mean_absolute_difference_as_percent_of_the_mean_size": 1.3, "mean_absolute_difference_in_changes_between_members_as_percent_of_their_mean_size": 0.6}, "RPBE against r²SCAN": {"on_each_member's_sign": {"agree": 2, "disagree": 0}, "on_each_pair's_order": {"agree": 1, "disagree": 0}, "mean_difference": -0.72, "mean_absolute_difference_as_percent_of_the_mean_size": 8.2, "mean_absolute_difference_in_changes_between_members_as_percent_of_their_mean_size": 11.1}}}]}